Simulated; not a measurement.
{"property": "XPS core-level shifts at a defect", "host": "4H-SiC", "formula": "SiC", "space_group": "P6_3mc", "defect": "Si on a site of C next to an interstitial H", "symbol": "Si_C–H_i(-1)", "charge": -1, "series": ["Core-level shifts of the host's atoms around an interstitial guest next to Si on a site of C in 4H-SiC"], "method": "Every value is calculated by DFT, and not measured, in the plane-wave PAW program VASP 6.6.1. The cell has 160 sites, on a lattice from r²SCAN in our DFT code, with one mean-value k-point, a cutoff of 410 eV and the PAW files C, H and Si_GW. The start is the lowest state of this charge in an earlier search of many sites, shapes and spins, in r²SCAN and HSE06. Its relaxation is in the meta-GGA r²SCAN, as a closed shell. That state's bonds, charges and core levels are used to choose at most three atoms, within 5.5 Å of the defect. On that structure, r²SCAN, the screened hybrid HSE06 and the GGA PBEsol give each one's binding energy as the difference of two total energies (ΔSCF), without and with a whole core hole. Its electron leaves the cell, the valence electrons relax, and the atoms and the other core electrons are held. The hole has no spin, and there is no spin–orbit coupling. Such an energy holds a constant of the PAW file, so only its shift is given, from a reference in the same supercell. Our own code aligns each cell with the perfect one by its far atoms' core levels, and takes out the potential of a charged defect's images, as Kumagai and Oba's point charges (Phys. Rev. B 89, 195205) in the crystal's calculated static permittivity. Bader charges are from critic2, with the smooth valence density summed in the whole density's basins, so they can differ from all-electron ones. The warm-ups start from neutral atoms' density, which in a charged cell draws a harmless warning from VASP's mixer (BRMIX).", "definitions": "A positive shift is to a higher binding energy. It's that between two peaks of one sample, with one Fermi level, in the limit of few defects. A defect that moves the Fermi level also moves all the peaks together, which isn't counted. A charged defect's own potential is counted, with no screening by free carriers or by a nearby defect of the other sign. The initial-state part is from the Kohn–Sham core level in the ground state, and the screening part is the rest, which is negative where the electrons screen the hole better than at the reference. The final state is the one that an SCF with a closed shell reached, and there are no satellites, widths or intensities. Few atoms lie beside a dilute defect, so a shift doesn't show that its peak could be seen. A small v is a vacancy.", "lab_check": "This method missed its lab check, whose mark was a mean miss of 25%. On 36 shifts of a host's atom with one or two known bonds changed, r²SCAN's mean miss was 0.63 eV, or 56% of the measured shifts' mean size (59% in HSE06 and 52% in PBEsol). Of the 34 that were measured at 0.3 eV or more, it gave 33 the right sign and 1 almost no shift, but it gave the smaller shift of Si–H in silicon the wrong sign. All are lines of O, C, Si, Ge or As, so no metal's line was checked, and none was measured at a lone defect in a bulk crystal. They are of the same bond at a surface, at an interface or in a film, where its strain, screening and charge differ. Our shift was too large in 13 of the 14 where our defect was charged (mostly O–H), and too small in 15 of the 22 where it was neutral. On 6 shifts between two forms of a guest, mostly in heavily doped or implanted samples, r²SCAN's mean miss was 2.55 eV (89%), with every sign right. Most of that miss is from two shifts in SiO₂ between forms of opposite charge, which it made about 2.5 times too large.", "known_error": "In our tests in r²SCAN, a cell about twice as large moved 35 shifts at 16 charged defects by a mean 0.02 eV (1.5% of their mean size) and at most 0.08, and 12 shifts at 6 neutral ones by a mean 0.04 eV (6%) and at most 0.15, at a deep defect in silicon. A cutoff of 600 eV with harder PAW files for the light elements moved 20 shifts by a mean 0.01 eV (0.7%). Like atoms' core levels in the perfect cells differ by up to 0.04 eV, and mostly by under 0.01, so a shift of under 0.1 eV means little. Searching 61 defects again, with three times the random moves, found a lower state at 7 of their 183 stable charges (4%).", "notes": ["H has no core level.", "In our tests on a few gas molecules, the frozen core of this PAW file for Si made Si 2p shifts about 10% larger than all-electron ΔSCF's in PySCF with bonds to F or Cl, and about 20% with bonds to O."], "lines": [{"line": "Si 2p", "atom": "Si2", "which": "part of the defect itself, on no site of Si's own or sharing one", "neighbours_in_r²SCAN": "4 Si at 2.15 to 2.19 Å", "against": "the mean line of Si's sites in the perfect crystal", "shift_eV": {"r²SCAN": -3.76, "HSE06": -3.73, "PBEsol": -3.43}, "agreement_between_methods": "The three methods agree on the sign. They span 0.33 eV, or 9% of their mean size.", "parts_in_r²SCAN_eV": {"initial_state": -3.45, "screening": -0.31}, "alignment_and_images_included_in_r²SCAN_eV": -0.25, "reference_sites_in_r²SCAN": [{"share": 0.5, "neighbours": "4 C at 1.88 to 1.89 Å", "Bader_charge_e": 2.74, "shift_from_the_mean_eV": -0.02}, {"share": 0.5, "neighbours": "4 C at 1.89 to 1.90 Å", "Bader_charge_e": 2.73, "shift_from_the_mean_eV": 0.02}]}, {"line": "C 1s", "atom": "C14", "which": "of the C at and around the defect, the one with the largest initial-state shift, which is on or near a site of its own, 2.3 Å from the nearest part of the defect", "neighbours_in_r²SCAN": "4 Si at 1.86 to 1.89 Å", "against": "the line of C on the same kind of site in the perfect crystal", "shift_eV": {"r²SCAN": -0.9, "HSE06": -0.91, "PBEsol": -0.84}, "shift_from_the_mean_line_of_all_its_sites_eV": {"r²SCAN": -0.88, "HSE06": -0.88, "PBEsol": -0.82}, "agreement_between_methods": "The three methods agree on the sign. They span 0.07 eV, or 8% of their mean size.", "parts_in_r²SCAN_eV": {"initial_state": -0.84, "screening": -0.06}, "alignment_and_images_included_in_r²SCAN_eV": -0.25, "reference_sites_in_r²SCAN": [{"share": 0.5, "neighbours": "4 Si at 1.88 to 1.90 Å", "Bader_charge_e": -2.73, "shift_from_the_mean_eV": -0.03}, {"is_this_atom's": true, "share": 0.5, "neighbours": "4 Si at 1.89 Å", "Bader_charge_e": -2.73, "shift_from_the_mean_eV": 0.03}]}], "structure_in_r²SCAN": {"shape": "One H lies between the sites, with 3 Si at 1.56 to 1.83 Å. One Si lies on a 4-fold site of C, with 4 Si at 2.15 to 2.19 Å. Those two atoms are 3.75 Å apart. The site of C that holds Si is of kind 2 of 2, which has 4 Si at 1.89 Å in the perfect crystal.", "largest_force_eV_per_Å": 0.02, "triplet_above_the_closed_shell_at_this_structure_and_k_point_eV": 2.08, "nearest_and_most_shifted_atoms": {"columns": "atom, x, y and z (Å from the defect's middle), and initial-state shift (eV; C 1s and Si 2p) from its own site in the perfect crystal, or for one of the defect's own atoms from its reference", "rows": ["H1 -0.003 1.766 0.636 –", "Si2 0.003 -1.765 -0.636 -3.45", "Si3 0.002 0.301 0.102 -1.21", "Si4 -1.497 2.567 -0.011 -0.50", "Si5 1.502 2.584 -0.012 -0.48", "Si6 1.725 -2.858 0.051 -0.96", "Si7 0.003 -1.862 -2.786 -0.89", "Si8 -1.723 -2.860 0.047 -0.93", "C9 -1.561 2.590 1.898 -0.38", "C10 1.559 2.596 1.893 -0.38", "C11 -0.002 3.520 -0.694 -0.60", "C12 0.001 -0.069 1.966 -0.58", "C13 1.630 0.844 -0.693 -0.81", "C14 -1.625 0.832 -0.700 -0.84", "Si15 -0.001 3.467 2.498 -0.29", "Si16 -1.544 0.808 2.527 -0.38"]}, "primitive_cell_Å": ["3.0779 0.0000 0.0000", "-1.5390 2.6655 0.0000", "0.0000 0.0000 10.0772"], "supercell_matrix": [[0, 4, 0], [2, -1, -1], [-5, -2, 0]], "nearest_image_Å": 12.3}, "run_times": ["r²SCAN relaxation in VASP, with core levels and a triplet's single point (161 atoms): 715 s on 16 vCPUs (AMD EPYC).", "r²SCAN relaxation of the perfect cell in VASP, with core levels and Bader charges (160 atoms): 369 s on 16 vCPUs (AMD EPYC).", "r²SCAN single point in VASP, and its Bader charges in critic2, 2 runs (160 to 161 atoms): 186 to 228 s each on 16 vCPUs (AMD EPYC).", "r²SCAN single points without a core hole and with each, in VASP, from a semilocal warm-up, 3 runs (160 to 161 atoms): 379 to 752 s each on 16 vCPUs (AMD EPYC).", "HSE06 single point without a core hole, in VASP, from a semilocal warm-up, 2 runs (160 to 161 atoms): 519 to 651 s each on 16 vCPUs (AMD EPYC).", "HSE06 single point with a core hole, in VASP, from a semilocal warm-up, 6 runs (160 to 161 atoms): 397 to 755 s each on 16 vCPUs (AMD EPYC).", "PBEsol single points without a core hole and with each, in VASP, from a semilocal warm-up, 3 runs (160 to 161 atoms): 191 to 325 s each on 16 vCPUs (AMD EPYC).", "PBEsol single point without a core hole, in VASP, from a semilocal warm-up (160 atoms): 72 s on 16 vCPUs (AMD EPYC)."]}